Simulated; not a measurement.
{"formula": "CaTi2Rh3", "space_group": "P4/mmm", "property": "plasma frequency and Fermi velocity", "method": {"name": "r²SCAN", "program": "The DFT code and BoltzTraP2 26.3.1", "known_error": "In our tests on 28 metals, its plasma frequencies missed the measured ones by 13% in the median and were mostly too high, most of all in the magnets Fe and FeSn, at 1.7 and 2.6 times the measured."}, "notes": ["BoltzTraP2 interpolated the bands from 1265 irreducible k-points. The sums over the Fermi surface are at 300 K, without spin–orbit coupling. The plasma frequency is Drude's, unscreened. All electrons are taken to have one mean free path λ, which isn't calculated. Correlations that make electrons heavier are left out."], "values": {"plasma_frequency_eV": 3.55, "rms_fermi_velocity_1e5_m_per_s": 3.52, "resistivity_times_mean_free_path_1e-16_ohm_m2": 15.3, "lowest_plasma_frequency_eV": 3.08, "highest_plasma_frequency_eV": 4.33, "resistivity_times_mean_free_path_along_best_axis_1e-16_ohm_m2": 10.9, "resistivity_times_mean_free_path_along_worst_axis_1e-16_ohm_m2": 19.2}, "structure": {"cell": {"a": 3.089, "c": 10.41}, "sites": [["Ca", "1a", 0, 0, 0], ["Ti", "2g", 0, 0, 0.3429], ["Rh", "1d", 0.5, 0.5, 0.5], ["Rh", "2h", 0.5, 0.5, 0.2154]], "relaxed_in": "r²SCAN", "starting_structure": "a calculated one from the Alexandria database"}, "ground_state": {"method": "r²SCAN", "program": "dft", "energy_above_hull_meV_per_atom": 0, "magnetic_order": "none"}, "notes_on_the_results": {"notes": ["The plasma frequency is 3.08 eV in the ab plane and 4.33 along c, with a root mean square of 3.55. On their own k-mesh, these sums have 0.64 states per eV and atom at the Fermi level.", "The resistivity times λ is 19.2 × 10⁻¹⁶ Ω m² in the ab plane and 10.9 along c, with a harmonic mean of 15.3."]}, "run_times": {"this_property": ["r²SCAN single point with band energies, 5 runs (6 atoms, 486 k-points): from 12 s (bands at 84 k-points) to 24 s (bands at 320 k-points) on 4 vCPUs (AMD EPYC), summing to 97 s.", "r²SCAN single point with band energies, 2 runs (6 atoms, 486 k-points): 7 s (bands at 462 k-points) and 14 s (bands at 1,265 k-points) on 16 vCPUs (AMD EPYC).", "BoltzTraP2, band interpolation and Boltzmann transport, 4 runs (6 atoms, 6 bands): from 6 s (462 irreducible k-points) to 18 s (1,265 irreducible k-points) on 4 vCPUs (AMD EPYC), summing to 40 s.", "Together these used 15 vCPU-minutes."]}}